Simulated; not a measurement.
{"formula": "Zr2TiSnO8", "space_group": "P2", "property": "piezoelectric response", "method": {"name": "r²SCAN, from the Berry phases and stresses of strained cells, the Born charges and the vibrations at Γ, at 0 K", "program": "dft", "known_error": "In our tests of r²SCAN on three crystals like wurtzite, d₃₃ was 2 to 20% from the measured one, and a soft crystal's coefficients, or those whose electrons' and atoms' parts largely cancel, can be much further off."}, "notes": ["The coefficients are the independent ones of one domain, in Voigt's notation, with x along a and y in the plane of a and b. e is for a held strain, and d for a free crystal. Both change sign in the inverted crystal.", "The values leave out spin–orbit coupling.", "The remaining notes are on the crystal's structure and ground state.", "In a wide-gap oxide of Ti, V, Nb, Ta, Mo or W, the gap in r²SCAN is typically 0 to 15% below the measured edge of absorption, by our tests."], "values": {"largest_longitudinal_e_C_per_m2": 1.63, "largest_longitudinal_d_pC_per_N": 8.4, "largest_shear_d_pC_per_N": 18.3, "size_of_hydrostatic_d_pC_per_N": 3.1, "largest_longitudinal_g_mV_m_per_N": 39.2, "largest_thickness_coupling_k2_percent": 4.1, "largest_shear_thickness_coupling_k2_percent": 10.4, "largest_clamped_film_e31f_C_per_m2": 1.29, "largest_harvesting_figure_GPa": 7.9, "e_C_per_m2": {"e14": 0.84, "e16": -1.09, "e21": -0.42, "e22": -0.73, "e23": -0.46, "e25": 0.51, "e34": -0.21, "e36": 0.52}, "d_pC_per_N": {"d14": 13.5, "d16": -12.1, "d21": 0.7, "d22": -2.8, "d23": -1.0, "d25": 4.6, "d34": -3.2, "d36": 5.9}, "elastic_constants_GPa": {"C11": 302, "C12": 168, "C13": 170, "C22": 251, "C23": 97.3, "C33": 319, "C44": 59.7, "C55": 104, "C66": 87.1, "C15": 0.3, "C25": -11.5, "C35": -0.3, "C46": -2.8}}, "structure": {"cell": {"a": 4.824, "b": 5.693, "c": 5.15, "beta": 90.73}, "sites": [["Zr", "1a", 0, 0, 0], ["Zr", "1d", 0.5, 0.1359, 0.5], ["Ti", "1b", 0, 0.6456, 0.5], ["Sn", "1c", 0.5, 0.5064, 0], ["O", "2e", 0.2189, 0.9277, 0.6696], ["O", "2e", 0.2297, 0.7189, 0.1882], ["O", "2e", 0.2558, 0.4471, 0.6658], ["O", "2e", 0.2825, 0.2262, 0.1675]], "relaxed_in": "r²SCAN", "starting_structure": "a calculated one from the Materials Project"}, "ground_state": {"method": "r²SCAN", "program": "dft", "energy_above_hull_meV_per_atom": 52, "magnetic_order": "none"}, "notes_on_the_results": {"notes": ["The longitudinal e is largest in size along (x, y, z) = (−0.64, −0.64, 0.41), at +1.63 C/m². Of that, −0.08 comes from the electrons with the atoms held, and +1.71 from the atoms' shifts.", "A plate's most nearly longitudinal thickness vibration has a coupling k² of up to 4.1%, with the plate's normal along (x, y, z) = (−0.57, 0.71, 0.42). Along it, the static permittivity with the cell held is 22.0, and the stiffness against stretching is 304 GPa. A shear thickness vibration's k² is up to 10.4%, with the normal along (x, y, z) = (−0.83, 0.00, 0.56). Its motion is along (x, y, z) = (0.00, 1.00, 0.00), with an e of 1.44 C/m² in size and a stiffness at zero field of 81.0 GPa. The static permittivity along that normal is 25.0.", "In a film that its substrate holds in the plane, the transverse coefficient e₃₁,f, which is the charge on its faces for a stretch in the plane, is up to 1.29 C/m² in size, with the film's normal along (x, y, z) = (−0.62, −0.62, 0.47). With that normal, e₃₁,f is −1.29 C/m² for a stretch along (x, y, z) = (−0.60, 0.77, 0.22), against −0.64 for one across that. Of the −1.29, +0.08 comes from the electrons with the atoms held, and −1.37 from the atoms' shifts, to which the vibration at 239 cm⁻¹ (43% O, 35% Ti and 14% Zr, by kinetic energy) gives −0.85. The harvesting figure e₃₁,f²/ε is up to 7.9 GPa, with the normal along (x, y, z) = (−0.62, −0.62, 0.47), where the film's relative permittivity is 23.7.", "In size, the largest longitudinal d is 8.4 pC/N, along (x, y, z) = (−0.63, −0.63, 0.47). The largest voltage coefficient g of a plate with electrodes on its faces, which is d over the free crystal's permittivity, both along its normal, is 39.2 mV m/N, along (x, y, z) = (−0.57, 0.68, 0.47). The largest shear coefficient of any cut is 18.3 pC/N in size, with the field along (x, y, z) = (−0.84, 0.00, 0.54), and the shear in a plane that contains the field. The hydrostatic coefficient, which is the polarisation that an equal pressure on all sides gives, is 3.1 pC/N in size. For a field along the polar axis, in whichever sense gives the larger result, the least of the three principal strain coefficients is −2.3 pC/N."]}, "run_times": {"this_property": ["r²SCAN DFPT Γ-point phonons, permittivity and Born charges with their ground state (12 atoms, 72 k-points, further k-points of its own for the field's response): 5 s on one H100 GPU.", "r²SCAN single point with Berry-phase polarisation, 9 runs (12 atoms, 5×5×5 k-mesh): 17 to 51 s each on 4 vCPUs (Intel Xeon), summing to 4.9 min.", "Together these used 20 vCPU-minutes and 5 s of an H100."]}}